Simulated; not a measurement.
{"formula": "HfZr3O8", "space_group": "I-42m", "property": "point defect", "of": {"defect": "Hf vacancy"}, "method": {"name": "HSE06 supercell at one k-point, with the atoms relaxed from where r²SCAN left them after a search in PBEsol, and corrected for its size", "program": "VASP 6.6.1, with our DFT code for the band gap and the permittivities, and pydefect 0.10.1 for the correction", "known_error": "This sort of defect wasn't checked systematically, but donors' levels deeper than 0.1 eV were 0.3 eV from measured ones on average, and anion vacancies' 0.5 eV; those tests had no relaxation in the hybrid."}, "notes": ["Charges from +4 to −4 were calculated, in a supercell of 60 atoms whose images lie 9.6 Å apart. There, at one mean-value k-point, away from Γ, VASP relaxed 66 defect structures with PBEsol, and then, with r²SCAN, the best at each charge that the defect held. A relaxation stops, often at its first step in the second functional, once it is predicted to gain under 4 meV more in the first or 8 meV in the second, and that gain is counted. One that runs out of steps may have up to 50 meV left. The size correction (after Kumagai and Oba) uses a static permittivity of 18 to 86 by axis.", "Only the nearest neighbours are listed, so longer bonds may be left out.", "The remaining notes are on the crystal's structure and ground state.", "The gap in r²SCAN is typically 20 to 30% too narrow, by our tests."], "caution": "Some of these results are doubtful; see the notes after them.", "values": {"host_band_gap_eV": 5.84, "stable_charges": null, "transition_levels": [{"charges": "+4/+3", "above_valence_band_eV": 1.0, "below_conduction_band_eV": 4.83}, {"charges": "+3/+1", "above_valence_band_eV": null, "below_conduction_band_eV": null}, {"charges": "+1/-1", "above_valence_band_eV": null, "below_conduction_band_eV": null}, {"charges": "-1/-4", "above_valence_band_eV": null, "below_conduction_band_eV": null}]}, "structure": {"cell": {"a": 5.084, "c": 10.444}, "sites": [["Hf", "2a", 0, 0, 0], ["Zr", "2b", 0, 0, 0.5], ["Zr", "4d", 0, 0.5, 0.25], ["O", "8i", 0.2487, 0.2487, 0.098], ["O", "8i", 0.2501, 0.2501, 0.8487]], "relaxed_in": "r²SCAN", "starting_structure": "an ordered model of a disordered alloy, made by putting other elements into a structure from the Materials Project or the Crystallography Open Database and relaxing it with the learned potential PET-OMat"}, "ground_state": {"method": "r²SCAN", "program": "our DFT code", "energy_above_hull_meV_per_atom": 32, "magnetic_order": "none"}, "notes_on_the_results": {"notes": ["VASP then relaxed the perfect cell and ten of the defect's structures in HSE06, on the same lattice. The perfect cell's atoms hardly moved. The valence-band top is the perfect cell's highest level, moved by r²SCAN's step from its k-point to the true top. The gap of 5.84 eV is HSE06's by our DFT code on r²SCAN's structure, plus the 0.01 eV by which relaxing widened it at the cell's k-point. These values leave out spin–orbit coupling, which hardly changes the ground state's gap.", "The study in r²SCAN has these doubts. The closed shell at a charge of +2 came out unstable beside a stable open one, from whose structure it wasn't started. So a lower form or spin of it may have been missed, and its energy and levels aren't settled. The closed shell at a charge of −2 came out unstable beside a stable open one, from whose structure it wasn't started. So a lower form or spin of it may have been missed, and its energy and levels aren't settled. With the Fermi level at the valence-band top, Zr on Hf's site and a distant vacancy of Zr together cost 1.4 eV less, so there this vacancy may turn into such a pair. The hybrid started only from its structures, so a level beside a charge of +2 and −2 isn't settled here either.", "At a charge of 0 it was run only without spin, between two states that have spin. So a lower state there may have been missed, and the level that skips it isn't settled.", "With r²SCAN, VASP also ran the states that are stable or nearly so in a larger supercell, of 144 atoms whose images lie 12.0 Å apart, but not every run there finished and came to rest. So they all keep the first cell's energies.", "As the Fermi level rises through the gap, the defect's charge seems to go from +4 to +3, then +1, then −1, then −4. (+4/+3) lies 1.00 eV above the valence-band top and 4.83 eV below the conduction-band bottom. (+3/+1) isn't settled, and came out 1.63 eV above the valence-band top and 4.21 eV below the conduction-band bottom. It takes more than one electron at once (negative U), and there the charge +2 lies 0.87 eV higher. (+1/−1) isn't settled, and came out 1.82 eV above the valence-band top and 4.02 eV below the conduction-band bottom. It takes more than one electron at once, but there the charge 0 lies 0.01 eV higher, so near that a negative U isn't shown. (−1/−4) isn't settled, and came out 1.95 eV above the valence-band top and 3.89 eV below the conduction-band bottom. It takes more than one electron at once (negative U), and there the charge −2 lies 0.23 eV higher and −3 lies 0.76 eV higher.", "Counting from the valence-band top, the study from r²SCAN's energies, in HSE06's gap of 5.83 eV on r²SCAN's structure, has (+4/+3) at 1.39 eV; (+3/+1) at 1.51 eV; (+1/−1) at 1.81 eV; (−1/−4) at 1.86 eV. Not all of that study's levels are settled.", "At a charge of −4, its 8 nearest O (at first 2.06 to 2.40 Å away) move about 0.25 Å outwards. At a charge of −1, with one unpaired electron and 91% of the atoms' spin on two O, one O atom nearby moves 1.1 Å, and then has 1 O at 1.31 Å, while 4 other O atoms move 0.5 to 1.0 Å. At a charge of +1, with one unpaired electron and 92% of the atoms' spin on three O, one O atom nearby moves 2.3 Å, into the empty site, and then has 2 O at 1.31 to 1.34 Å. At a charge of +3, with one unpaired electron and 71% of the atoms' spin on two O, one O atom nearby moves 2.4 Å, into the empty site, and then has 2 O at 1.33 Å, and 5 atoms have between them formed 3 O–O bonds of 1.31 to 1.45 Å. At a charge of +4, one O atom nearby moves 2.4 Å, into the empty site, and then has 2 O at 1.33 Å, while one other O atom moves 1.3 Å towards the site, and 5 atoms have between them formed 3 O–O bonds of 1.32 to 1.35 Å.", "The defect's own relaxation in HSE06 gained 0.11 eV at +4, 0.21 eV at +3, 0.17 eV at +2, 0.09 eV at +1, 0.06 eV at 0, 0.05 eV at −1, 0.02 eV at −2, 0.64 eV at −3 and 0.01 eV at −4.", "The following capture's numbers are only for information, and aren't settled, since one of its two states isn't counted as stable. At a charge of −1 the defect can capture an electron from the conduction-band bottom, which frees 3.66 eV. The atoms then move, by 3.0 amu^½ Å in mass-weighted distance, and give 1.45 eV to phonons, so the emission peaks at 2.21 eV. Of that relaxation, 0.43 eV is the correction for the cell's size, mostly for the ions' polarisation beyond it. The motion and its forces are only those within the cell. By the forces that set off that motion, the phonons' mean energy is 98 meV, and so the Huang–Rhys factor is 15. That makes the band 0.89 eV wide at half its height in the cold, and 0.91 eV at 300 K. The two states' parabolas cross 0.84 eV up, which is the classical barrier to capture without light. Any error in HSE06's gap passes into these energies. This capture is at the level (−1/−2), 2.17 eV above the valence-band top and 3.66 eV below the conduction-band bottom. That isn't among the levels above, since the state at a charge of −2 misses being stable by 0.23 eV where it comes nearest. In that state, one O atom nearby moves 1.0 Å, and then has 1 O at 1.45 Å, while 4 other O atoms move 0.5 to 1.0 Å.", "At a charge of −1 at least one starting structure didn't settle, or rearranged the whole cell, and is left out. At a charge of −2 or above, the vacancy's holes can bond the anions around it in many ways. So further starting structures brought those anions together, or moved one towards the empty site. The most promising new structures, if any, were also relaxed in r²SCAN, and count where it finds them clearly lower. A still lower one isn't ruled out.", "HSE06 often makes so wide a gap too narrow, by a few tenths of an eV or, in the widest, by over 2 eV, so levels may lie further from one edge or both than is given, and one just inside the true gap may be missed."]}, "run_times": {"this_property": ["Our DFT code, HSE06 single point with band energies (12 atoms, 75 k-points, bands at 7 k-points): 78 s on 16 vCPUs (AMD EPYC).", "Our DFT code, r²SCAN single point with band energies (12 atoms, 147 k-points, bands at 4 k-points): 10 s on 4 vCPUs (AMD EPYC).", "Our DFT code, r²SCAN DFPT Γ-point phonons, permittivity and Born charges with their ground state (12 atoms, 75 k-points, further k-points of its own for the field's response): 21 s on 16 vCPUs (AMD EPYC).", "pydefect, finite-size charge corrections, 93 runs: 1 to 4 s each on 4 vCPUs, summing to 4.0 min.", "Its runs, timed or not, include those on the perfect crystal, and the semilocal search for the defect's structures."]}}